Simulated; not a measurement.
{"formula": "Sr2PbTiO6", "space_group": "P2_1/c", "property": "spin–orbit splittings at the band edges", "method": {"name": "r²SCAN with spin–orbit coupling", "program": "dft", "known_error": "In our tests on 11 semiconductors with no atom heavier than tellurium, r²SCAN's split-off energies were typically 5% under the measured ones (in Carrier and Wei, arXiv:cond-mat/0403409), while its gaps are usually too narrow, and its spin splittings have had only one test against measurement (Sakano et al., arXiv:1205.3005)."}, "notes": ["The bands, and so the gap, were made self-consistent with spin–orbit coupling, with no atom moved.", "The crystal has an inversion, which with time reversal keeps every level twofold, so no band's spins are split.", "Coordinates of k are in the reciprocal axes of the conventional cell.", "The remaining notes are on the crystal's structure and ground state.", "The gap in r²SCAN is typically 20 to 30% too narrow, by our tests."], "values": {"r²SCAN_gap_without_the_coupling_eV": 2.3, "r²SCAN_gap_with_the_coupling_eV": 2.32, "valence_top_at": "zone-boundary point k = (0.5, 0, 0)", "conduction_bottom_at": "Γ", "valence_spin_splitting_meV": 0, "valence_spin_splitting_coefficient_α_eV_Å": 0, "conduction_spin_splitting_meV": 0, "conduction_spin_splitting_coefficient_α_eV_Å": 0}, "structure": {"cell": {"a": 5.717, "b": 5.737, "c": 9.888, "beta": 125.14}, "sites": [["Sr", "4e", 0.2563, 0.0298, 0.7503], ["Pb", "2a", 0, 0, 0], ["Ti", "2d", 0.5, 0, 0.5], ["O", "4e", 0.1936, 0.0147, 0.2623], ["O", "4e", 0.2639, 0.7049, 0.0353], ["O", "4e", 0.3337, 0.2277, 0.0372]], "relaxed_in": "r²SCAN", "starting_structure": "a calculated one from the Alexandria database"}, "ground_state": {"method": "r²SCAN", "program": "dft", "energy_above_hull_meV_per_atom": 33, "magnetic_order": "none"}, "notes_on_the_results": {"notes": ["Without the coupling, neither edge is a threefold level that lies clear of the other bands, so no split-off energy is given."]}, "run_times": {"this_property": ["r²SCAN+SOC single point with band energies (20 atoms, 36 k-points, with a search for the band edges over many further k-points): 13 s on 16 vCPUs (Intel Xeon)."]}}